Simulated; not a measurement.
{"formula": "Mg2CdTe3", "space_group": "Cc", "property": "shifts of the vibrations at Γ with pressure", "method": {"name": "harmonic modes at Γ, from force constants by displacements in r²SCAN+rVV10, in cells with 2% less and more volume, with the shape and atoms relaxed", "program": "The DFT code, with our own scripts for the modes and their slopes", "known_error": "In our tests on 14 insulators without moments, half of 62 measured slopes, all under 10 cm⁻¹ per GPa, were met within 0.4, and nine in ten within 1.1."}, "notes": ["A Grüneisen parameter is −d ln ν/d ln V, and a slope is that times the frequency over the bulk modulus, both at zero pressure and 0 K.", "Under 50 cm⁻¹ neither a Grüneisen parameter nor a slope counts as a value, since a small error in the forces can change them much.", "In our tests, two codes' Grüneisen parameters differed by up to 0.15 for lines above 170 cm⁻¹, and mostly by up to 0.4 for those from 90 to 150, and none under 90 was compared. For a line near 90 cm⁻¹ that pressure softens fast, they were −5.9 and −4.4.", "Polar modes are taken at their transverse frequencies.", "The cell's angles change too, so the axes' changes needn't add up to the volume's.", "The values leave out spin–orbit coupling.", "The remaining notes are on the crystal's structure and ground state.", "The gap in r²SCAN+rVV10 is typically 20 to 30% too narrow, by our tests.", "With spin–orbit coupling a gap in r²SCAN+rVV10 is usually too narrow, so it needn't be nearer the real one than the gap without."], "values": {"highest_mode_slope_cm-1_per_GPa": 9.2, "highest_mode_gruneisen_parameter": 1.36, "least_gruneisen_parameter_of_modes_from_50_cm-1": -1.6, "modes": [{"frequency_cm-1": 33, "symmetry": "A″", "allowed_in": "Raman and infrared", "gruneisen_parameter": null, "slope_cm-1_per_GPa": null, "kinetic_energy_and_motion": "Te 59%, Cd 35%"}, {"frequency_cm-1": 33, "symmetry": "A′", "allowed_in": "Raman and infrared", "gruneisen_parameter": null, "slope_cm-1_per_GPa": null, "kinetic_energy_and_motion": "Te 62%, Cd 31%"}, {"frequency_cm-1": 43, "symmetry": "A″", "allowed_in": "Raman and infrared", "gruneisen_parameter": null, "slope_cm-1_per_GPa": null, "kinetic_energy_and_motion": "Te 59%, Cd 33%"}, {"frequency_cm-1": 46, "symmetry": "A′", "allowed_in": "Raman and infrared", "gruneisen_parameter": null, "slope_cm-1_per_GPa": null, "kinetic_energy_and_motion": "Te 65%, Cd 25%"}, {"frequency_cm-1": 50, "symmetry": "A′", "allowed_in": "Raman and infrared", "gruneisen_parameter": null, "slope_cm-1_per_GPa": null, "kinetic_energy_and_motion": "Te 69%, Cd 19%"}, {"frequency_cm-1": 55, "symmetry": "A″", "allowed_in": "Raman and infrared", "gruneisen_parameter": -1.4, "slope_cm-1_per_GPa": -1.9, "kinetic_energy_and_motion": "Te 73%"}, {"frequency_cm-1": 64, "symmetry": "A″", "allowed_in": "Raman and infrared", "gruneisen_parameter": -0.8, "slope_cm-1_per_GPa": -1.3, "kinetic_energy_and_motion": "Te 64%, Cd 25%"}, {"frequency_cm-1": 66, "symmetry": "A′", "allowed_in": "Raman and infrared", "gruneisen_parameter": -0.9, "slope_cm-1_per_GPa": -1.4, "kinetic_energy_and_motion": "Te 68%, Cd 21%"}, {"frequency_cm-1": 71, "symmetry": "A′", "allowed_in": "Raman and infrared", "gruneisen_parameter": -0.9, "slope_cm-1_per_GPa": -1.6, "kinetic_energy_and_motion": "Te 73%"}, {"frequency_cm-1": 72, "symmetry": "A″", "allowed_in": "Raman and infrared", "gruneisen_parameter": -0.8, "slope_cm-1_per_GPa": -1.5, "kinetic_energy_and_motion": "Te 74%"}, {"frequency_cm-1": 113, "symmetry": "A′", "allowed_in": "Raman and infrared", "gruneisen_parameter": 1.2, "slope_cm-1_per_GPa": 3.4, "kinetic_energy_and_motion": "Te 93%"}, {"frequency_cm-1": 114, "symmetry": "A″", "allowed_in": "Raman and infrared", "gruneisen_parameter": 1.1, "slope_cm-1_per_GPa": 3.3, "kinetic_energy_and_motion": "Te 95%"}, {"frequency_cm-1": 115, "symmetry": "A″", "allowed_in": "Raman and infrared", "gruneisen_parameter": 0.9, "slope_cm-1_per_GPa": 2.6, "kinetic_energy_and_motion": "Te 87%"}, {"frequency_cm-1": 116, "symmetry": "A′", "allowed_in": "Raman and infrared", "gruneisen_parameter": 1.1, "slope_cm-1_per_GPa": 3.4, "kinetic_energy_and_motion": "Te 95%"}, {"frequency_cm-1": 120, "symmetry": "A″", "allowed_in": "Raman and infrared", "gruneisen_parameter": 1.0, "slope_cm-1_per_GPa": 3.0, "kinetic_energy_and_motion": "Te 94%"}, {"frequency_cm-1": 138, "symmetry": "A′", "allowed_in": "Raman and infrared", "gruneisen_parameter": 1.6, "slope_cm-1_per_GPa": 5.6, "kinetic_energy_and_motion": "Cd 52%, Te 47%; stretches Cd–Te"}, {"frequency_cm-1": 140, "symmetry": "A″", "allowed_in": "Raman and infrared", "gruneisen_parameter": 1.5, "slope_cm-1_per_GPa": 5.4, "kinetic_energy_and_motion": "Cd 50%, Te 49%; stretches Cd–Te"}, {"frequency_cm-1": 141, "symmetry": "A′", "allowed_in": "Raman and infrared", "gruneisen_parameter": 1.6, "slope_cm-1_per_GPa": 5.8, "kinetic_energy_and_motion": "Te 54%, Cd 45%; stretches Cd–Te"}, {"frequency_cm-1": 142, "symmetry": "A″", "allowed_in": "Raman and infrared", "gruneisen_parameter": 1.6, "slope_cm-1_per_GPa": 5.8, "kinetic_energy_and_motion": "Te 52%, Cd 47%; stretches Cd–Te"}, {"frequency_cm-1": 144, "symmetry": "A″", "allowed_in": "Raman and infrared", "gruneisen_parameter": 1.7, "slope_cm-1_per_GPa": 6.2, "kinetic_energy_and_motion": "Te 58%, Cd 42%; stretches Cd–Te"}, {"frequency_cm-1": 144, "symmetry": "A′", "allowed_in": "Raman and infrared", "gruneisen_parameter": 1.7, "slope_cm-1_per_GPa": 6.3, "kinetic_energy_and_motion": "Te 59%, Cd 41%; stretches Cd–Te"}, {"frequency_cm-1": 238, "symmetry": "A″", "allowed_in": "Raman and infrared", "gruneisen_parameter": 1.87, "slope_cm-1_per_GPa": 11.2, "kinetic_energy_and_motion": "Mg 83%, Te 17%; stretches Mg–Te"}, {"frequency_cm-1": 240, "symmetry": "A′", "allowed_in": "Raman and infrared", "gruneisen_parameter": 1.88, "slope_cm-1_per_GPa": 11.3, "kinetic_energy_and_motion": "Mg 85%, Te 15%; stretches Mg–Te"}, {"frequency_cm-1": 242, "symmetry": "A′", "allowed_in": "Raman and infrared", "gruneisen_parameter": 1.79, "slope_cm-1_per_GPa": 10.8, "kinetic_energy_and_motion": "Mg 84%, Te 16%; stretches Mg–Te"}, {"frequency_cm-1": 243, "symmetry": "A″", "allowed_in": "Raman and infrared", "gruneisen_parameter": 1.82, "slope_cm-1_per_GPa": 11.1, "kinetic_energy_and_motion": "Mg 85%; stretches Mg–Te"}, {"frequency_cm-1": 243, "symmetry": "A″", "allowed_in": "Raman and infrared", "gruneisen_parameter": 1.74, "slope_cm-1_per_GPa": 10.7, "kinetic_energy_and_motion": "Mg 86%; stretches Mg–Te"}, {"frequency_cm-1": 244, "symmetry": "A′", "allowed_in": "Raman and infrared", "gruneisen_parameter": 1.73, "slope_cm-1_per_GPa": 10.6, "kinetic_energy_and_motion": "Mg 84%, Te 15%; stretches Mg–Te"}, {"frequency_cm-1": 245, "symmetry": "A′", "allowed_in": "Raman and infrared", "gruneisen_parameter": 1.72, "slope_cm-1_per_GPa": 10.6, "kinetic_energy_and_motion": "Mg 84%, Te 16%; stretches Mg–Te"}, {"frequency_cm-1": 247, "symmetry": "A″", "allowed_in": "Raman and infrared", "gruneisen_parameter": 1.56, "slope_cm-1_per_GPa": 9.7, "kinetic_energy_and_motion": "Mg 89%; stretches Mg–Te"}, {"frequency_cm-1": 252, "symmetry": "A′", "allowed_in": "Raman and infrared", "gruneisen_parameter": 1.41, "slope_cm-1_per_GPa": 8.9, "kinetic_energy_and_motion": "Mg 93%; stretches Mg–Te"}, {"frequency_cm-1": 256, "symmetry": "A″", "allowed_in": "Raman and infrared", "gruneisen_parameter": 1.4, "slope_cm-1_per_GPa": 9.0, "kinetic_energy_and_motion": "Mg 95%; stretches Mg–Te"}, {"frequency_cm-1": 258, "symmetry": "A′", "allowed_in": "Raman and infrared", "gruneisen_parameter": 1.36, "slope_cm-1_per_GPa": 8.8, "kinetic_energy_and_motion": "Mg 95%; stretches Mg–Te"}, {"frequency_cm-1": 268, "symmetry": "A″", "allowed_in": "Raman and infrared", "gruneisen_parameter": 1.36, "slope_cm-1_per_GPa": 9.2, "kinetic_energy_and_motion": "Mg 97%; stretches Mg–Te"}], "bulk_modulus_GPa": 40, "percent_change_of_axes_for_1_percent_of_volume": {"a": 0.33, "b": 0.34, "c": 0.32}}, "structure": {"cell": {"a": 7.914, "b": 13.713, "c": 7.921, "beta": 109.45}, "sites": [["Mg", "4a", 0, 0.0831, 0], ["Mg", "4a", 0.0017, 0.2495, 0.5001], ["Cd", "4a", 0.0016, 0.4161, 1.0007], ["Te", "4a", 0.3733, 0.0853, 0.122], ["Te", "4a", 0.3748, 0.2524, 0.6272], ["Te", "4a", 0.3806, 0.4166, 0.1272]], "relaxed_in": "r²SCAN+rVV10", "starting_structure": "a calculated one from the Alexandria database"}, "ground_state": {"method": "r²SCAN+rVV10", "program": "dft", "energy_above_hull_meV_per_atom": 2, "magnetic_order": "none"}, "notes_on_the_results": {"notes": ["A separate calculation of its harmonic spectrum, by frozen waves, found no imaginary mode at its own wavevectors."]}, "run_times": {"this_property": ["r²SCAN+rVV10 relaxation in a fixed cell, 7 runs (12 atoms, 96 k-points): from 16 s (1 step) to 40 s (3 steps) on 16 vCPUs (AMD EPYC), summing to 3.5 min.", "r²SCAN+rVV10 finite-difference Γ-point phonons with their ground state, 3 runs (12 atoms, 36 k-points): 2.8 to 3.6 min each on 16 vCPUs (Intel Xeon), summing to 9.6 min.", "Together these used 3.5 vCPU-hours."]}}